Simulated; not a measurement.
{"formula": "Eu2VO4(SO4)", "space_group": "I-4m2", "property": "Mössbauer parameters", "of": {"nucleus": "151Eu"}, "method": {"name": "r²SCAN", "program": "dft", "known_error": "In our tests its isomer shifts missed 26 measured ones by 1.3 mm/s on average, of a range of 14."}, "notes": ["The parameters are for atoms at rest. Velocities are for the γ ray of 21.54 keV. The coupling is eQVzz, for the ground level's tabulated quadrupole moment Q of +903 mb (Stone, IAEA, INDC(NDS)-0833, 2021). A site's number counts its element's sites in the structure's order.", "The isomer shift is against EuF₃, from the density at the nucleus by a straight line that is fitted to the measured shifts of 26 sites. It spreads the shifts of Eu(II) about half as widely again as they are measured. For Eu(III) it has held only in oxides and a fluoride. Beside Cl and Br, r²SCAN left that ion partly divalent, and its shift 4 mm/s too low. We haven't compared this nucleus's calculated couplings with measured ones.", "Spin–orbit coupling is left out, which can move the gradients at and beside Eu. In our tests it moved some heavy elements' by next to nothing, and Bi's in Bi₂Se₃ by over half.", "The gradients are those of the magnetic state, whose order, uneven filling of the orbitals or slight distortion can give a site a gradient or an asymmetry that the structure's symmetry forbids.", "In a metal, Eu that is really trivalent or of intermediate valence can come out too nearly divalent, with a shift that is several mm/s too low.", "A range runs over a site's atoms, which the magnetic state makes differ.", "The remaining notes are on the crystal's structure and ground state.", "r²SCAN can make the volume of a compound of divalent Eu 5% too small. It also binds trivalent Eu too weakly, by about 0.6 eV for each Eu atom beyond its usual error, in our test against measurement.", "r²SCAN can choose the wrong magnetic order in a metal."], "caution": "The crystal's structure or ground state is in some doubt; see the notes after the results.", "values": {"sites": {"Eu1": {"isomer_shift_mm_per_s": -7.9, "quadrupole_coupling_mm_per_s": null}, "Eu2": {"isomer_shift_mm_per_s": {"from": -5.3, "to": -5.1}, "quadrupole_coupling_mm_per_s": null}}, "mean_isomer_shift_mm_per_s": -6.5}, "structure": {"cell": {"a": 7.283, "c": 6.338}, "sites": [["Eu", "2a", 0, 0, 0], ["Eu", "2c", 0, 0.5, 0.25], ["V", "2b", 0, 0, 0.5], ["S", "2d", 0, 0.5, 0.75], ["O", "8i", 0.1817, 0, 0.6715], ["O", "8i", 0.3374, 0, 0.1096]], "relaxed_in": "r²SCAN", "starting_structure": "a calculated one, made by putting other elements into a structure from the Materials Project or the Crystallography Open Database and relaxing it with the learned potential PET-OMat"}, "ground_state": {"method": "r²SCAN", "program": "dft", "energy_above_hull_meV_per_atom": 0, "magnetic_order": "antiferromagnetic"}, "notes_on_the_results": {"notes": ["At Eu1 the calculation gives a quadrupole coupling eQVzz of −17.01 mm/s, from Vzz = −13.5 along c and η = 0.40, with Vzz in 10²¹ V/m².", "At Eu2 the calculation gives a quadrupole coupling eQVzz of −9.87 mm/s, from Vzz = −7.86 at right angles to c (towards a neighbouring O) and η = 0.30, with Vzz in 10²¹ V/m².", "No quadrupole coupling is given as a value, since the f shell isn't half full, and this calculation can't be relied on for which of its orbitals are filled.", "No hyperfine field is given, since in our tests at Eu and Gd its contact part was 3 to 8 times the whole measured field.", "The remaining notes are on the crystal's structure and ground state.", "Its Eu has a moment of about 6 μB, which marks it as trivalent, or nearly so. The real trivalent ion has no moment in its ground state, since its orbital moment, which is left out here, cancels its spin. r²SCAN also puts its one empty majority-spin 4f level at or just above the Fermi level, which closes any real gap or makes it far too narrow.", "The ground state's Fermi level lies less than 0.1 eV above a gap of about 0.3 eV, with 2 electrons between them for every 24 atoms, and less than 0.1 eV below a gap of about 1.4 eV, with 2 holes between them for every 24 atoms. r²SCAN puts europium's filled 4f states too high, which often closes a gap. In that functional the crystal's electrons nearly fill whole bands, so the real one may well be a semiconductor."]}, "run_times": {"this_property": ["r²SCAN single point with electric field gradients, with its SCF unconverged, 2 runs (24 atoms, spin-polarised): 13 min (256 k-points) and 34 min (605 k-points) on 16 vCPUs (Intel Xeon).", "r²SCAN single point with electric field gradients, 2 runs (24 atoms, spin-polarised): 29 min (256 k-points) and 31 min (605 k-points) on 32 vCPUs (Intel Xeon).", "Together these used 44 vCPU-hours."]}}